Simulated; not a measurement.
{"formula": "CuAl2O4", "space_group": "Fd-3m", "property": "thermal expansion", "method": {"name": "harmonic phonons by finite displacements in r²SCAN", "program": "Our DFT code for the forces and phonopy 4.13 for the interpolation, with our own scripts for the force constants and sums", "known_error": "In our tests of r²SCAN, 11 of 136 crystals with a measured structure had an imaginary mode, and in 7 crystals whose lowest mode was at 20i to 73i cm⁻¹, VASP's lay within 9 cm⁻¹ of it."}, "notes": ["Its magnetic state has less symmetry than its space group, as has any distortion that comes with it, which can split modes, and where it makes two kinds of one named point, the softer is listed.", "The remaining notes are on the crystal's structure and ground state.", "A real form can lie above another if it is made at high pressure or temperature. DFT can also misrank two forms, as r²SCAN puts rutile above anatase, and hcp Co above bcc.", "r²SCAN can choose the wrong magnetic order, or give one to a crystal that really has none."], "caution": "Some of these results are doubtful; see the notes after them.", "structure": {"origin_choice": 2, "cell": {"a": 8.079}, "sites": [["Cu", "8a", 0.125, 0.125, 0.125], ["Al", "16d", 0.5, 0.5, 0.5], ["O", "32e", 0.2643, 0.2643, 0.2643]], "relaxed_in": "r²SCAN", "starting_structure": "a calculated one from the Materials Project"}, "values": {"mean_linear_expansion_at_300_K_1e-6_per_K": null}, "ground_state": {"method": "r²SCAN", "program": "our DFT code", "energy_above_hull_meV_per_atom": 73, "magnetic_order": "antiferromagnetic"}, "notes_on_the_results": {"notes": ["No expansion was calculated, since the quasi-harmonic approximation needs every phonon to be real.", "With so small a gap the electrons are smeared by 0.15 eV, as a metal's are, which can put some of them across it.", "There are imaginary modes at 4 of the 6 wavevectors that were calculated. The lowest calculated mode is 166i cm⁻¹ at X. It has 73% of its kinetic energy on O and 23% on Al, and moves the atoms mostly across the wavevector. O moves furthest. So the crystal would distort at 0 K, unless zero-point motion prevents it. Heat can make such a structure stable, which harmonic phonons can't show.", "The remaining notes are on the crystal's structure and ground state.", "Another structure of this formula, one from the Materials Project in space group Cm, lies 8 meV per atom below the crystal.", "A distortion to a lower symmetry strains the crystal by up to 2.4% and shifts atoms by up to 0.05 Å, which is averaged out in the structure that is given.", "Without a U, the gap in r²SCAN of a compound with moments on an open d shell can be several times too narrow."]}, "run_times": {"this_property": ["Our DFT code, r²SCAN single point, 119 runs (spin-polarised): from 43 s (28 atoms, 192 k-points) to 6.4 min (56 atoms, 96 k-points) on 16 vCPUs, summing to 4.9 h.", "phonopy, phonon spectrum and thermal properties from given force constants (14 atoms): 4 s on 4 vCPUs (AMD EPYC).", "phonopy, phonon density of states from given force constants (14 atoms): 2 s on 4 vCPUs (AMD EPYC).", "Together these used 78 vCPU-hours."]}}